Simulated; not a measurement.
{"formula": "C12H24Cl2CuN4O18Sr2", "space_group": "P-1", "property": "band gap and magnetic moments under pressure", "method": {"name": "r²SCAN+rVV10, from cells of slightly less and more volume with the shape and atoms relaxed, at 0 K", "program": "dft", "known_error": "In our tests of r²SCAN on nine mostly stiff crystals without moments, the gap's dE/d ln V was on average 1.0 eV from the measured one and its dE/dP 7 meV per GPa, though a soft crystal's error per GPa can be many times that, and those tests say nothing of a magnet's slopes."}, "notes": ["Its molecules, chains or layers are only weakly bound to one another, so the modulus, and any slope per GPa, is rough.", "The remaining notes are on the crystal's structure and ground state.", "r²SCAN binds monovalent Cu in oxides too weakly against divalent Cu and the metal, by about 0.1 eV for each Cu atom in our test against measurement. So it makes Cu₂O unstable against CuO and Cu, though the real one is stable. r²SCAN binds monovalent Cu in halides too weakly against divalent Cu and the metal, by 0.3 to 0.5 eV for each Cu atom in our tests against measurement. So it makes the real CuCl, CuBr and CuI unstable, and halides with less Cu too stable.", "Without a U, the gap in r²SCAN+rVV10 of a compound with moments on an open d shell can be several times too narrow.", "r²SCAN+rVV10 can choose the wrong magnetic order, or give one to a crystal that really has none."], "caution": "The crystal's structure or ground state is in some doubt; see the notes after the results.", "values": {"gap_slope_with_pressure_meV_per_GPa": 65.8, "gap_slope_with_log_volume_eV": -1.37, "least_direct_gap_slope_with_log_volume_eV": -1.32, "log_moment_slope_with_log_volume": null, "hydrostatic_bulk_modulus_GPa": 20.9}, "structure": {"cell": {"a": 6.581, "b": 7.536, "c": 13.238, "alpha": 82.24, "beta": 80.1, "gamma": 80.64}, "sites": [["Sr", "2i", 0.2632, 0.1133, 0.4014], ["Cu", "1a", 0, 0, 0], ["C", "2i", 0.0108, 0.9443, 0.2091], ["C", "2i", 0.1594, 0.1537, 0.8064], ["C", "2i", 0.2761, 0.2347, 0.6146], ["C", "2i", 0.2828, 0.245, 0.7272], ["C", "2i", 0.3397, 0.2293, 0.9245], ["C", "2i", 0.4562, 0.3271, 0.8444], ["O", "2i", 0.034, 0.9651, 0.2974], ["O", "2i", 0.1146, 0.4431, 0.1244], ["O", "2i", 0.1352, 0.4247, 0.3248], ["O", "2i", 0.1234, 0.0009, 0.1255], ["O", "2i", 0.14, 0.8147, 0.5054], ["O", "2i", 0.1618, 0.3519, 0.5655], ["O", "2i", 0.398, 0.1057, 0.577], ["O", "2i", 0.4228, 0.0985, 0.2149], ["O", "2i", 0.406, 0.6969, 0.6462], ["N", "2i", 0.1889, 0.1483, 0.9046], ["N", "2i", 0.4267, 0.3369, 0.7469], ["H", "2i", -0.0022, 0.3931, 0.1081], ["H", "2i", 0.0229, 0.5054, 0.3612], ["H", "2i", 0.1137, 0.7227, 0.4667], ["H", "2i", 0.1559, 0.5281, 0.0649], ["H", "2i", 0.1228, 0.4445, 0.2512], ["H", "2i", 0.2374, 0.7546, 0.5522], ["H", "2i", 0.3182, 0.0785, 0.175], ["H", "2i", 0.3647, 0.2221, 1.0037], ["H", "2i", 0.3182, 0.741, 0.7066], ["H", "2i", 0.4262, 0.6002, 0.1393], ["H", "2i", 0.4898, 0.8225, 0.8312], ["H", "2i", 0.5497, 0.4313, 0.3317], ["Cl", "2i", 0.2614, 0.7022, 0.9339]], "relaxed_in": "r²SCAN+rVV10", "starting_structure": "a measured one from the Crystallography Open Database"}, "ground_state": {"method": "r²SCAN+rVV10", "program": "dft", "energy_above_hull_meV_per_atom": 131, "band_gap_eV": 1.58, "magnetic_order": "ferromagnetic", "kind_of_order_is_decided_in_this_method": false}, "notes_on_the_results": {"notes": ["With 2% less and more volume (steps of 0.02 in ln V), and the shape and atoms relaxed, in the same magnetic order, the pressure changes by +0.44 and −0.39 GPa, which is a bulk modulus of 20.9 GPa. Each 1% of volume changes a by 0.09%, b by 0.57% and c by 0.28%, and the angles too.", "The r²SCAN+rVV10 gap changes by +25 meV when squeezed and by −29 meV when stretched, so dE/d ln V is −1.37 eV and dE/dP is 65.8 meV per GPa.", "The least direct gap changes by +24 meV when squeezed and by −29 meV when stretched, so its dE/d ln V is −1.32 eV and its dE/dP is 63.3 meV per GPa.", "The moments are too weak for a slope, at 0.019 μB per atom. From the squeezed cell to the stretched one, the integral of the spin density's size is 0.019, 0.019 and 0.019 μB per atom.", "The remaining notes are on the crystal's structure and ground state.", "Its volume ends 5% smaller than in the measured structure from which it began. The calculation leaves out thermal and zero-point expansion.", "The magnetic order is undecided, since the lowest states are too close to rank with confidence."]}, "run_times": {"this_property": ["r²SCAN+rVV10 relaxation in a fixed cell, 11 runs (63 atoms, 72 k-points, spin-polarised): from 70 s (1 step) to 9.3 min (11 steps) on 16 vCPUs, summing to 43 min.", "r²SCAN+rVV10 single point with band energies, 3 runs (63 atoms, 72 k-points, spin-polarised): from 65 s (bands at 40 k-points) to 68 s (bands at 39 k-points) on 16 vCPUs (AMD EPYC), summing to 3.3 min.", "Together these used 12 vCPU-hours."]}}